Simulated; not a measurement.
{"formula": "Lu5In3O", "space_group": "I4/mcm", "property": "electron–phonon coupling and superconductivity", "method": {"name": "Harmonic phonons and their coupling to the electrons by linear response in r²SCAN, without spin–orbit coupling, and then the isotropic Eliashberg equations, with an assumed μ* of 0.13, the conventional value (arXiv:cond-mat/9604124), which we take at the phonons' root mean square energy", "program": "dft", "known_error": "In our tests on 39 superconductors it gave 0.3 to 5.5 times the measured transition temperature, and typically 1.3 times, on 20 its λ was typically 1.5 times the value inferred from experiment, and a few metals that hardly superconduct, or don't, got transitions of up to 12 K."}, "notes": ["The mesh of phonons stands for a supercell 11 Å wide. The electrons' smearing of 0.4 eV, with which the phonons were calculated, can hide a weak charge-density wave. For the sums over the Fermi surface, the phonons and their coupling were interpolated onto a much denser mesh.", "A transition temperature of zero means that none was found down to 0.1 K."], "caution": "Some of these results are doubtful; see the notes after them.", "values": {"electron_phonon_coupling_lambda": 0.11, "lambda_by_the_element_that_moves": {"Lu": 0.07, "In": 0.04, "O": 0.01}, "three_lowest_branches_share_of_lambda_percent": 8, "most_strongly_coupled_share_of_the_zone_that_gives_half_of_lambda_percent": 45, "superconducting_temperature_K": 0.0, "superconducting_temperature_at_other_mu_star_K": {"0.10": 0, "0.16": 0}, "superconducting_temperature_anisotropic_K": 0.0, "sommerfeld_coefficient_with_phonon_enhancement_mJ_per_K2_per_mol_of_formula_units": 4.1, "states_of_both_spins_at_fermi_level_per_eV_per_atom": 0.17, "plasma_energy_eV": 1.6, "root_mean_square_fermi_speed_1e6_m_per_s": 0.38, "coupling_weighted_logarithmic_mean_phonon_energy_meV": 12, "coupling_weighted_root_mean_square_phonon_energy_meV": 18, "lambda_times_mean_square_phonon_energy_meV2": 38, "phonon_energy_below_which_half_of_lambda_lies_meV": 12, "highest_phonon_energy_meV": 52}, "structure": {"cell": {"a": 7.838, "c": 14.083}, "sites": [["Lu", "4c", 0, 0, 0], ["Lu", "16l", 0.1543, 0.6543, 0.1534], ["In", "4a", 0, 0, 0.25], ["In", "8h", 0.3662, 0.8662, 0], ["O", "4b", 0, 0.5, 0.25]], "relaxed_in": "r²SCAN", "starting_structure": "a guess, made by putting other elements into another crystal's structure, and relaxing or resizing it with learned potentials"}, "ground_state": {"method": "r²SCAN", "program": "dft", "energy_above_hull_meV_per_atom": 0, "magnetic_order": "none"}, "notes_on_the_results": {"notes": ["The density of states is averaged over much less than 0.1 eV, and a mean over that range differs from it.", "With an eighth of the points on the mesh for the Fermi surface, λ comes out within 1%. The full mesh's density of states is within 3% of the converged one. The phonons' own mesh wasn't refined. At q = (0.5, 0, 0.5) in the reciprocal axes of the cell that is given, where a distortion would double the primitive cell, the phonons are merely interpolated, so an instability there could be missed."]}, "run_times": {"this_property": ["r²SCAN single point (18 atoms, 3×3×3 k-mesh): 10 s on 4 vCPUs (Intel Xeon).", "r²SCAN single point (18 atoms, 200 k-points): 13 s on 16 vCPUs (Intel Xeon).", "r²SCAN relaxation (18 atoms, 5×5×5 k-mesh, 2 steps): 14 s on 16 vCPUs (Intel Xeon).", "r²SCAN DFPT electron–phonon coupling with its ground state, Boltzmann resistivity and Eliashberg equations (18 atoms, 108 k-points, 4-point q-mesh, 2,048-point fine k- and q-mesh): 4.1 h on 60 vCPUs (Intel Xeon).", "Together these used 246 vCPU-hours."]}}